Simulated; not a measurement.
{"formula": "Hf2NbC3", "space_group": "Pnma", "property": "Bader charges", "method": {"name": "r²SCAN, with Bader's analysis of the density", "program": "our DFT code", "known_error": "In our tests on over 100 crystals, our DFT code's and VASP's mean charges of an element differed by 0.01 e in the median, and by about 0.3 e at most, in perchlorates, where our DFT code's match a calculation with all the electrons."}, "notes": ["Sites are numbered by element in the order of the structure's list, and are given only where an element's atoms differ by 0.05 e or more.", "A Bader charge is not an oxidation state: in a salt it's usually smaller, and in an alloy it also counts how the atoms share the space.", "Our own script averages the atoms' charges, and gives any maximum of the density on a bond between two like atoms of a non-metal or metalloid to those atoms.", "Electrons between the atoms, as in an electride, count as an atom's unless the density has a maximum there.", "The values leave out spin–orbit coupling."], "values": {"mean_charges_e": {"Hf": 2.05, "Nb": 1.88, "C": -1.99}, "charges_of_unlike_sites_e": {"C1": -2.04, "C2": -1.99, "C3": -1.95}, "mean_basin_volumes_Å3": {"Hf": 10.8, "Nb": 11.3, "C": 13.1}}, "structure": {"cell": {"a": 6.478, "b": 4.583, "c": 9.721}, "sites": [["Hf", "4c", 0.1239, 0.25, 0.2493], ["Hf", "4c", 0.1266, 0.25, 0.9171], ["Nb", "4c", 0.124, 0.25, 0.5844], ["C", "4c", 0.3719, 0.25, 0.4179], ["C", "4c", 0.3753, 0.25, 0.7507], ["C", "4c", 0.3778, 0.25, 0.0817]], "relaxed_in": "r²SCAN", "starting_structure": "a calculated one from the Alexandria database"}, "ground_state": {"method": "r²SCAN", "program": "our DFT code", "energy_above_hull_meV_per_atom": 5, "magnetic_order": "none"}, "run_times": {"this_property": ["Our DFT code, r²SCAN single point with Bader charges (24 atoms, 320 k-points): 27 s on 16 vCPUs (AMD EPYC)."]}}